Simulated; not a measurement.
{"title": "NF₂• taking H from (*Ge)₂(*SiH)GeH, on Si₀.₅Ge₀.₅(100)-(2×1), with one H on each dimer atom", "sort": "abstraction by a radical", "process": "chemical etching, by neutral molecules or atoms in a vacuum, with no ions, light or solvent", "equation": "(*Ge)₂(*SiH)GeH + NF₂(g) → (*Ge)₂(*SiH)Ge• + NHF₂(g)", "notation": "A star marks an atom that is bound to the rest of the solid, a dot a dangling bond, and (g) one molecule or atom in the gas.", "surface": "Si₀.₅Ge₀.₅(100)-(2×1), with one H on each dimer atom.", "molecules": ["NF₂, nitrogen difluoride"], "series": [{"series": "A radical takes an atom from the surface (the surface: Si₀.₅Ge₀.₅(100)-(2×1), with one H on each dimer atom; the site: 1; the bond: to H; the atom's end groups: H; the atom's bonds to the solid: 3)", "what_changes": "the etchant", "here": "NF₂"}, {"series": "A radical takes an atom from the surface (the etchant: NF₂; the atom's end groups: H; the atom's bonds to the solid: 3; the kind of bond: an end group's)", "what_changes": "the surface and its site", "here": "Si₀.₅Ge₀.₅(100)-(2×1), with one H on each dimer atom; site 1; (*Ge)₂(*SiH)GeH; bond to H"}], "method": {"slab": "The slab was cut from the bulk crystal, with 7 atomic layers and an H-capped back. The lowest 2 layers and their H are held. For this record DFT relaxed all but the 32 held atoms of the slab's 80 (Ge₂₈Si₂₈H₂₄), in a periodic cell of 11.07 by 11.07 Å at 90° (1.22 nm²) that is 27.5 Å high. The cell's sides and the held atoms' places were set beforehand, with our DFT code, another plane-wave PAW code.", "dft": "Plane-wave PAW DFT in VASP 6.6.1, with a cutoff of 500 eV, a 2×2 mesh of k-points shifted from Γ by 0.5 and 0.5 of a step, Gaussian smearing of 0.01 eV and a dipole correction. Each gas is one molecule in a box, at the same cutoff. The PAW datasets are VASP's F_GW_new, Ge_GW, Ge_d, H_GW, N_GW_new and Si, whose projectors are applied in real space on slabs. Of an element's two, the one with the d shell as valence is for its atoms in the bonds that the search named, those that leave, those bound to N, O or F before the step, and a gas's. Structures were converged on r²SCAN+rVV10's own forces, to 0.03 eV/Å unless a doubt says otherwise, by our optimiser, in which a learned potential only chooses the next point. Each energy is then a single point from a fresh start, with its total moment held at a whole number. Where a closed shell on a slab had orbitals that polarise easily, or a narrow gap, a start with opposed moments was tried too, and a triplet if that won, if the gap was narrow or, in r²SCAN+rVV10, if one atom had filled and empty levels close together. A molecule with a small gap was tried at other total moments. Other methods began from r²SCAN+rVV10's moments, and on a slab kept an open shell's total. The lowest state is given, and that search can miss a lower one. The values in HSE06-D3(BJ), rev-vdW-DF2 and RPBE are such single points on r²SCAN+rVV10's structures, and not those methods' own minima or saddles. RPBE has no dispersion term, so can put a state that dispersion binds, as it does a large adsorbed molecule, far too high. Short launches in RPBE start each run, seed its spins, and print the charges of r²SCAN+rVV10's orbitals, which they then hold still. Their energies and forces, of which VASP can warn, aren't used. HSE06's exact exchange is on VASP's coarser grid (PRECFOCK = Fast), which by an estimate puts about 1% of such cases off by 0.02 to 0.05 eV, or over 10% of a small value.", "search": "Paths were searched with the potential PET-MAD (PET-MAD-S 1.6, learned from r²SCAN without spin), with D3(BJ) added. From 1 choice of reacting atoms it relaxed 80 poses with the bonds half made, tried to climb from 16 of them to saddles, and drove the bonds from 10 other starts, and found 10 paths, repeats included. 2 of the lowest paths were then tried in DFT. The record gives one that runs downhill from the gas if there is one, and otherwise the lowest, preferring those without side reactions. Each saddle has a negative curvature in DFT, and was followed down on both sides. A lower path, or another reaction altogether, may exist. Any barrier between the gas and the path's start wasn't searched for in DFT. Beside those counts, a second search from 34 new starts, with another learned potential, offered DFT one further path. The lowest product was also sought by a second search, from new starts.", "clusters": "A value “on a cluster” is the slab's in HSE06-D3(BJ), plus the named method's less HSE06-D3(BJ)'s on H10F2Ge3NSi, which is cut from each structure around the reacting atoms, with H on its 8 cut bonds. A gas is its own cluster. Those runs are PySCF's, all-electron and scalar-relativistic (X2C), with density fitting and no counterpoise correction. The functionals are in x2c-TZVPPall with added diffuse functions, and the VV10 and rVV10 terms are evaluated on densities that were converged without them. CCSD(T) is on restricted Hartree–Fock orbitals in x2c-TZVPPall, with a frozen core, and without the empty natural orbitals that MP2 and HSE06 hardly fill. MP2 adds those orbitals and the step to x2c-QZVPPall with diffuse functions, without extrapolating. Whatever the cluster leaves out, such as most of a molecule's binding by dispersion, stays the hybrid's. As a test of the cut, the change from r²SCAN+rVV10 to HSE06-D3(BJ) in the barrier differs by 0.01 eV between cluster and slab, or 5% of that value. In six steps of deposition, ωB97M-V's values on a cluster lay a mean 0.07 eV (6%) from its values on the whole slab in our DFT code, mostly binding more, and 0.19 eV (25%) for one adsorption.", "zero_point_terms": "They are harmonic, from the vibrations of 9 atoms at and around the reacting bonds, with all the others held. DFT's are from central differences of 0.03 Å, which soften the turning of an X–H, so that a free H₂'s or HF's reads up to about 200i cm⁻¹. "}, "known_errors": ["For five abstractions of H from silanes and germane by H or Br atoms in the gas, whose measured activation energies are 0.03 to 0.22 eV, r²SCAN+rVV10 and HSE06-D3(BJ) gave no barrier, and CCSD(T) on r²SCAN+rVV10's paths was 67% too low, so all missed our mark. These checks, and any counts of repeated searches, are from calculations in our DFT code, another code. The quickest 26 of 28 steps that were searched afresh in both codes had the same sort of outcome, though in one a search found only a part of the path. Their r²SCAN+rVV10 barriers and other energies differed by a mean 0.018 eV (under 2%), and by at most 0.05 eV but for two reaction energies (0.13 and 0.28 eV), whose searches probably found different products. The other 2 weren't compared.", "In a random 44 steps with a whole barrier, a harder search from another seed moved that by a mean 0.04 eV (3%), and lowered no highest saddle by over 0.05 eV, but in two it found only a barrier 0.3 or 0.5 eV (5 or 48%) higher. Of eight with a partial or stray path, it lowered one by 1.05 eV (75% of those barriers' mean). Of 11 with no barrier, it gave a saddle in one. ", "Energies are electronic ones, extrapolated to no smearing, with no zero-point, thermal or entropy terms and no spin–orbit coupling. They hold for this slab and coverage, and the slab's size wasn't varied for this case."], "doubts": ["Semilocal DFT spreads an unpaired electron too widely, which usually lowers a radical's barriers, and can remove them.", "The alloy is one random arrangement, with each layer half Ge and every dimer Si–Ge, whereas Ge gathers at a real face."], "reacting_bonds": {"mechanism_searched": "The radical takes H from Ge, and leaves with it.", "site_and_mechanism": "directly", "bonds_to_form": ["N81–H76"], "bonds_to_break": ["Ge52–H76"]}, "outcome": "One saddle was found on the path.", "values": [{"quantity": "barrier", "definition": "The energy of the saddle less that of the path's start.", "eV": {"r²SCAN+rVV10": 0.27, "CCSD(T) on a cluster": 0.56, "HSE06-D3(BJ)": 0.37, "rev-vdW-DF2": 0.11, "RPBE": 0.17, "ωB97M-V on a cluster": 0.53}, "agreement": "The slab's 3 methods with dispersion span 0.26 eV, or 96% of r²SCAN+rVV10's value.", "zero_point_term_to_add_eV": {"r²SCAN+rVV10": -0.05}}, {"quantity": "saddle's energy from the gas", "definition": "The energy of the saddle less that of the reactants apart. It's negative where the saddle lies below the gas's level.", "eV": {"r²SCAN+rVV10": 0.12, "CCSD(T) on a cluster": 0.45, "HSE06-D3(BJ)": 0.26, "rev-vdW-DF2": -0.01, "RPBE": 0.31, "ωB97M-V on a cluster": 0.41}, "agreement": "The slab's 3 methods with dispersion lie on both sides of zero, and span 0.27 eV, or 225% of r²SCAN+rVV10's value. RPBE, without dispersion, has the same sign as r²SCAN+rVV10.", "zero_point_term_to_add_eV": {"r²SCAN+rVV10": -0.03}}, {"quantity": "reverse barrier", "definition": "The energy of the saddle less that of the path's end.", "eV": {"r²SCAN+rVV10": 0.46, "CCSD(T) on a cluster": 0.81, "HSE06-D3(BJ)": 0.64, "rev-vdW-DF2": 0.46, "RPBE": 0.41, "ωB97M-V on a cluster": 0.82}, "agreement": "The slab's 3 methods with dispersion span 0.18 eV, or 39% of r²SCAN+rVV10's value.", "zero_point_term_to_add_eV": {"r²SCAN+rVV10": -0.19}}, {"quantity": "largest rise", "definition": "Each method's own largest rise from one state to a later one, between the reactants and the products, among the states that it calculated. In r²SCAN+rVV10 it's from the path's end to the products apart.", "eV": {"r²SCAN+rVV10": 0.28, "CCSD(T) on a cluster": 0.56, "HSE06-D3(BJ)": 0.37, "rev-vdW-DF2": 0.25, "RPBE": 0.31, "ωB97M-V on a cluster": 0.53}, "agreement": "The slab's 3 methods with dispersion span 0.12 eV, or 43% of r²SCAN+rVV10's value.", "zero_point_term_to_add_eV": {"r²SCAN+rVV10": 0.0}}, {"quantity": "adsorption energy", "definition": "The energy of the path's start less that of the reactants apart. It's negative where the gas binds, before it reacts. Only places near the reacting sites were searched.", "eV": {"r²SCAN+rVV10": -0.15, "CCSD(T) on a cluster": -0.11, "HSE06-D3(BJ)": -0.11, "rev-vdW-DF2": -0.12, "RPBE": 0.14, "ωB97M-V on a cluster": -0.11}, "agreement": "The slab's 3 methods with dispersion agree on the sign, and span 0.04 eV, or 27% of r²SCAN+rVV10's value. RPBE, without dispersion, has the opposite sign to r²SCAN+rVV10.", "zero_point_term_to_add_eV": {"r²SCAN+rVV10": 0.02}}, {"quantity": "reaction energy", "definition": "The energy of the products apart less that of the reactants apart. It's negative where the step releases energy. The surface after was relaxed from this path's end, and may not be in its lowest form.", "eV": {"r²SCAN+rVV10": -0.06, "CCSD(T) on a cluster": -0.18, "HSE06-D3(BJ)": -0.16, "rev-vdW-DF2": -0.22, "RPBE": -0.19, "ωB97M-V on a cluster": -0.22}, "agreement": "The slab's 3 methods with dispersion agree on the sign, and span 0.16 eV. RPBE, without dispersion, has the same sign as r²SCAN+rVV10.", "zero_point_term_to_add_eV": {"r²SCAN+rVV10": 0.16}}, {"quantity": "reaction energy before anything leaves", "definition": "The energy of the path's end less that of the reactants apart.", "eV": {"r²SCAN+rVV10": -0.34, "CCSD(T) on a cluster": -0.36, "HSE06-D3(BJ)": -0.38, "rev-vdW-DF2": -0.47, "RPBE": -0.1, "ωB97M-V on a cluster": -0.4}, "agreement": "The slab's 3 methods with dispersion agree on the sign, and span 0.13 eV, or 38% of r²SCAN+rVV10's value. RPBE, without dispersion, has the same sign as r²SCAN+rVV10.", "zero_point_term_to_add_eV": {"r²SCAN+rVV10": 0.16}}, {"quantity": "desorption energy of what leaves", "definition": "The energy of the products apart less that of the path's end. It includes the surface's relaxation afterwards, and no barrier to it was searched for.", "eV": {"r²SCAN+rVV10": 0.28, "CCSD(T) on a cluster": 0.18, "HSE06-D3(BJ)": 0.22, "rev-vdW-DF2": 0.25, "RPBE": -0.1, "ωB97M-V on a cluster": 0.18}, "agreement": "The slab's 3 methods with dispersion agree on the sign, and span 0.06 eV, or 21% of r²SCAN+rVV10's value. RPBE, without dispersion, has the opposite sign to r²SCAN+rVV10.", "zero_point_term_to_add_eV": {"r²SCAN+rVV10": 0.0}}], "rate_constants": {"about": "log₁₀ of rates in s⁻¹ over one saddle at one site, by harmonic transition-state theory. Each takes its method's energies, and r²SCAN+rVV10's quantum vibrations of the atoms that the zero-point terms cover, with those under 50 cm⁻¹ raised to that. The spread is that of the methods with dispersion. It isn't the whole error, since tunnelling, other paths, anharmonic motion and the other atoms' entropy are left out. None is given where a barrier is too low for the theory, or from a molecule that the method binds by under 3kT. They haven't been checked against measurements, and aren't rates of growth or etching.", "tables": [{"of": "From the gas over the saddle. It's for a free site and an ideal gas at 1 Torr, and holds while adsorbed molecules mostly desorb again. None is given where they would mostly fill the site.", "rates": [{"celsius": 25, "log10_per_second": {"r²SCAN+rVV10": 0.3, "CCSD(T) on a cluster": -5.3, "HSE06-D3(BJ)": -2.1, "rev-vdW-DF2": 2.4, "RPBE": -3.0, "ωB97M-V on a cluster": -4.7}, "spread_in_decades": 7.7}, {"celsius": 250, "log10_per_second": {"r²SCAN+rVV10": 1.3, "CCSD(T) on a cluster": -2.0, "HSE06-D3(BJ)": -0.1, "rev-vdW-DF2": 2.5, "RPBE": -0.6, "ωB97M-V on a cluster": -1.6}, "spread_in_decades": 4.5}, {"celsius": 600, "log10_per_second": {"r²SCAN+rVV10": 2.0, "CCSD(T) on a cluster": 0.1, "HSE06-D3(BJ)": 1.2, "rev-vdW-DF2": 2.7, "RPBE": 0.9, "ωB97M-V on a cluster": 0.3}, "spread_in_decades": 2.6}]}, {"of": "From the path's start over the saddle. The molecule can desorb instead, so this doesn't rank gases by how readily they react.", "rates": [{"celsius": 25, "log10_per_second": {"r²SCAN+rVV10": 8.4, "CCSD(T) on a cluster": 3.5, "HSE06-D3(BJ)": 6.7, "rev-vdW-DF2": 11.0, "RPBE": null, "ωB97M-V on a cluster": 4.1}, "spread_in_decades": 7.5}]}, {"of": "Backwards from the path's end over the saddle. The molecule can desorb instead, so this doesn't rank gases by how readily they react.", "rates": [{"celsius": 25, "log10_per_second": {"r²SCAN+rVV10": 7.6, "CCSD(T) on a cluster": 1.6, "HSE06-D3(BJ)": 4.5, "rev-vdW-DF2": 7.5, "RPBE": null, "ωB97M-V on a cluster": 1.5}, "spread_in_decades": 6.1}, {"celsius": 250, "log10_per_second": {"r²SCAN+rVV10": 9.6, "CCSD(T) on a cluster": 6.2, "HSE06-D3(BJ)": 7.8, "rev-vdW-DF2": 9.5, "RPBE": null, "ωB97M-V on a cluster": 6.1}, "spread_in_decades": 3.5}, {"celsius": 600, "log10_per_second": {"r²SCAN+rVV10": 10.8, "CCSD(T) on a cluster": null, "HSE06-D3(BJ)": null, "rev-vdW-DF2": 10.7, "RPBE": null, "ωB97M-V on a cluster": null}}]}]}, "notes": ["A separate search over sites and conformers found no product of this equation alone that lies more than 0.05 eV below this path's.", "In the potential, 10 of the 10 paths that were found reached the product with no saddle."], "states": {"about": "All of these are r²SCAN+rVV10's, unless a key names another method. An atom's number is its place in the cell, and a bonded neighbour is any atom within about 1.3 times the sum of the covalent radii, which at a saddle can be a mere contact. Energies count from the surface before the step, with any arriving gas far away. An imaginary wavenumber is from DFT's curvature along a direction that the optimiser's model gave, so its size is roughly a lower limit. Stiff vibrations are the harmonic ones above 1300 cm⁻¹, of the atoms around the reacting bonds alone. An atom's moment is that within its Voronoi cell. A slab's gap and edges are those of the whole thin slab at its k-points, surface states and underside included, so they aren't the material's own. Those points omit Γ, so they can overstate even the slab's gap, and serve only to compare states. Where a molecule has no bound empty level, its LUMO is a state of its box. The dipole is the whole cell's, and is positive where its positive end is on top. Bader's charges are left out where their basins were doubtful, and on a slab with covalent bonds between like atoms, where their signs can mislead. Hirshfeld's are on another scale, and are usually several times smaller. ", "in_order": [{"state": "the surface before the step", "is": "a minimum", "lengths_Å": {"Ge52–H76": 1.54}, "stiff_vibrations_per_cm": [2055, 2156], "bonded_neighbours_Å": {"Ge52": "H76 1.54, Ge44 2.44, Ge45 2.45, Si49 2.45", "H76": "Ge52 1.54"}, "hirshfeld_charges_e": {"Ge52": 0.06, "H76": -0.06}, "gap_eV": {"r²SCAN+rVV10": 1.68, "HSE06-D3(BJ)": 2.07}, "band_edges_from_the_vacuum_eV": {"r²SCAN+rVV10": {"highest_filled": -5.06, "lowest_empty": -3.38}, "HSE06-D3(BJ)": {"highest_filled": -5.27, "lowest_empty": -3.2}}, "dipole_e_Å": 0.01}, {"state": "the arriving gas", "is": "a molecule of NF₂", "bonded_neighbours_Å": {"N81": "F82 1.36, F83 1.36"}, "hirshfeld_charges_e": {"N81": 0.12}, "moments_muB": {"molecule": 1.0, "N81": 0.79}, "homo_lumo_gap_eV": {"r²SCAN+rVV10": 3.42, "HSE06-D3(BJ)": 5.02}}, {"state": "the path's start", "is": "a minimum", "energy_eV": -0.15, "lengths_Å": {"N81–H76": 2.73, "Ge52–H76": 1.54}, "stiff_vibrations_per_cm": [2049, 2156], "bonded_neighbours_Å": {"Ge52": "H76 1.54, Ge44 2.44, Ge45 2.45, Si49 2.45", "H76": "Ge52 1.54", "N81": "F82 1.36, F83 1.36"}, "hirshfeld_charges_e": {"Ge52": 0.05, "H76": -0.07, "N81": 0.14}, "moments_muB": {"cell": 1.0, "N81": 0.78}, "gap_eV": {"r²SCAN+rVV10": 0.93, "HSE06-D3(BJ)": 1.58}, "dipole_e_Å": 0.02}, {"state": "the saddle", "is": "a saddle", "energy_eV": 0.12, "lengths_Å": {"N81–H76": 1.47, "Ge52–H76": 1.68}, "angles_deg": {"Ge52–H76–N81": 162}, "imaginary_wavenumber_per_cm": 1005, "stiff_vibrations_per_cm": [2159], "bonded_neighbours_Å": {"Ge52": "H76 1.68, Ge44 2.44, Ge45 2.45, Si49 2.45", "H76": "Ge52 1.68", "N81": "F82 1.38, F83 1.39"}, "hirshfeld_charges_e": {"Ge52": 0.04, "H76": -0.03, "N81": 0.1}, "moments_muB": {"cell": 1.0, "N81": 0.49, "Ge52": 0.14}, "gap_eV": {"r²SCAN+rVV10": 0.8, "HSE06-D3(BJ)": 1.24}, "dipole_e_Å": -0.14}, {"state": "the path's end", "is": "a minimum", "energy_eV": -0.34, "lengths_Å": {"N81–H76": 1.05, "Ge52–H76": 2.49}, "stiff_vibrations_per_cm": [1342, 1454, 2161, 2977], "bonded_neighbours_Å": {"Ge52": "Ge44 2.44, Ge45 2.45, Si49 2.45", "H76": "N81 1.05", "N81": "H76 1.05, F82 1.40, F83 1.42"}, "hirshfeld_charges_e": {"Ge52": 0.01, "H76": 0.07, "N81": 0.06}, "moments_muB": {"cell": 1.0, "Ge52": 0.45, "H76": 0.12}, "gap_eV": {"r²SCAN+rVV10": 0.8, "HSE06-D3(BJ)": 1.15}, "dipole_e_Å": -0.17}, {"state": "the surface after the step", "is": "a minimum", "stiff_vibrations_per_cm": [2157], "bonded_neighbours_Å": {"Ge52": "Ge44 2.45, Ge45 2.46, Si49 2.46"}, "hirshfeld_charges_e": {"Ge52": 0.01}, "moments_muB": {"cell": 1.0, "Ge52": 0.59}, "gap_eV": {"r²SCAN+rVV10": 0.89, "HSE06-D3(BJ)": 1.23}, "band_edges_from_the_vacuum_eV": {"r²SCAN+rVV10": {"highest_filled": -4.98, "lowest_empty": -4.09}, "HSE06-D3(BJ)": {"highest_filled": -5.14, "lowest_empty": -3.91}}, "dipole_e_Å": -0.01}, {"state": "the leaving gas", "is": "a molecule of NHF₂", "lengths_Å": {"N81–H76": 1.03}, "stiff_vibrations_per_cm": [1336, 1450, 3296], "bonded_neighbours_Å": {"H76": "N81 1.03", "N81": "H76 1.03, F82 1.40, F83 1.40"}, "hirshfeld_charges_e": {"H76": 0.13, "N81": 0.05}, "homo_lumo_gap_eV": {"r²SCAN+rVV10": 6.85, "HSE06-D3(BJ)": 8.13}}]}, "structures": {"about": "Positions in Å of the reacting groups and the atoms that hold them, with the vacuum along +z. The minima and saddles are r²SCAN+rVV10's. The slab is periodic in its plane, so two bonded atoms may be printed a cell apart.", "the path's start": "Ge44 6.83 1.44 13.94; Ge45 9.63 4.24 13.87; Si49 6.06 5.09 15.12; Ge52 7.76 3.33 15.16; H76 8.15 2.99 16.62; N81 10.50 2.38 17.87; F82 10.62 3.49 18.64; F83 11.06 2.76 16.69", "the saddle": "Ge44 6.82 1.42 13.93; Ge45 9.64 4.23 13.86; Si49 6.06 5.08 15.13; Ge52 7.76 3.32 15.15; H76 8.35 2.93 16.67; N81 9.24 2.79 17.84; F82 9.22 4.09 18.30; F83 10.45 2.72 17.17", "the path's end": "Ge44 6.82 1.42 13.93; Ge45 9.64 4.24 13.86; Si49 6.04 5.10 15.11; Ge52 7.75 3.34 15.14; H76 9.25 2.58 16.98; N81 10.10 2.42 17.56; F82 10.05 3.57 18.36; F83 11.09 2.75 16.60"}, "run_times": ["search for the step's paths with the learned potential PET-MAD and D3(BJ) (83 atoms): 467 s on 16 vCPUs (AMD EPYC).", "starts for a second search with the learned potential PET-MAD and D3(BJ) (83 atoms): 175 s on 8 vCPUs (AMD EPYC).", "searches for saddles and their ends with a learned potential, and not DFT (83 atoms): 17 s on one shared H100.", "single points on a second search's paths with the learned potential PET-MAD and D3(BJ) (83 atoms): 58 s on 4 vCPUs (AMD EPYC).", "search for the lowest product with the learned potential PET-MAD and D3(BJ) (83 atoms): 67 s on 16 vCPUs (AMD EPYC).", "first guesses at the step's saddles with the learned potential PET-MAD and D3(BJ) (83 atoms): 296 s on 16 vCPUs (AMD EPYC).", "relaxations with a learned potential, and not DFT (79 atoms): 3 s on one shared H100.", "checks of the proposed structures with the learned potential PET-MAD and D3(BJ) (83 atoms): 101 s on 8 vCPUs (AMD EPYC).", "single points of a molecule or a capped cluster in HSE06-D3(BJ), ωB97M-V, r²SCAN+rVV10, in a triple-zeta basis, in PySCF, 7 runs (3 to 17 atoms): 21 to 571 s each on 8 vCPUs (AMD EPYC, Intel Xeon).", "CCSD(T) of a molecule or a capped cluster in a triple-zeta basis, with MP2 in a quadruple-zeta one, in PySCF, 3 runs (3 to 14 atoms): 18 to 247 s each on 8 vCPUs (AMD EPYC, Intel Xeon).", "CCSD(T) of a molecule or a capped cluster in a triple-zeta basis, with MP2 in a quadruple-zeta one, in PySCF, 3 runs (17 atoms): 4,427 to 5,531 s each on 32 vCPUs (AMD EPYC, Intel Xeon).", "CCSD(T) of a molecule or a capped cluster in a triple-zeta basis, with MP2 in a quadruple-zeta one, in PySCF (13 atoms): 775 s on 16 vCPUs (AMD EPYC)."]}